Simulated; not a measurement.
{"formula": "Er3Ir3Ga8", "space_group": "Immm", "property": "plasma frequency and Fermi velocity", "method": {"name": "r²SCAN", "program": "Our DFT code and BoltzTraP2 26.3.1", "known_error": "In our tests on 28 metals, its plasma frequencies missed the measured ones by 13% in the median and were mostly too high, most of all in the magnets Fe and FeSn, at 1.7 and 2.6 times the measured."}, "notes": ["BoltzTraP2 interpolated the bands from 1031 irreducible k-points. The sums over the Fermi surface are at 300 K, without spin–orbit coupling. The plasma frequency is Drude's, unscreened. All electrons are taken to have one mean free path λ, which isn't calculated. Correlations that make electrons heavier are left out.", "The remaining notes are on the crystal's structure and ground state.", "Er is calculated as trivalent, with its 4f electrons held in the core, so their moment and levels are left out. Its PAW file is pslibrary's, regenerated with an added f projector that was set by agreement with VASP.", "The ground state's values with spin–orbit coupling are our DFT code's without it, plus the changes that VASP finds in r²SCAN, since our DFT code can't add it with our PAW files that hold 4f electrons in the core."], "structure": {"cell": {"a": 4.147, "b": 9.72, "c": 12.242}, "sites": [["Er", "2a", 0, 0, 0], ["Er", "4i", 0, 0, 0.3321], ["Ir", "2d", 0.5, 0, 0.5], ["Ir", "4h", 0, 0.2226, 0.5], ["Ga", "8l", 0, 0.2843, 0.1236], ["Ga", "8l", 0, 0.3709, 0.3292]], "relaxed_in": "r²SCAN", "starting_structure": "a calculated one from the Materials Project"}, "values": {"plasma_frequency_eV": 2.95, "rms_fermi_velocity_1e5_m_per_s": 3.66, "resistivity_times_mean_free_path_1e-16_ohm_m2": 22.9, "lowest_plasma_frequency_eV": 2.22, "highest_plasma_frequency_eV": 3.31, "resistivity_times_mean_free_path_along_best_axis_1e-16_ohm_m2": 18.3, "resistivity_times_mean_free_path_along_worst_axis_1e-16_ohm_m2": 34.7}, "ground_state": {"method": "r²SCAN", "program": "our DFT code", "energy_above_hull_meV_per_atom": 62, "magnetic_order_without_4f_moments": "none"}, "notes_on_the_results": {"notes": ["The plasma frequency is 3.31 eV along a, 3.19 along b and 2.22 along c, with a root mean square of 2.95. On their own k-mesh, these sums have 0.44 states per eV and atom at the Fermi level.", "The resistivity times λ is 18.3 × 10⁻¹⁶ Ω m² along a, 21.0 along b and 34.7 along c, with a harmonic mean of 22.9."]}, "run_times": {"this_property": ["Our DFT code, r²SCAN single point with band energies, 7 runs (14 atoms, 192 k-points): from 12 s (bands at 60 k-points) to 50 s (bands at 1,031 k-points) on 16 vCPUs (AMD EPYC), summing to 3.5 min.", "BoltzTraP2, band interpolation and Boltzmann transport, 4 runs (14 atoms, 7 bands): from 4 s (60 irreducible k-points) to 12 s (1,031 irreducible k-points) on 4 vCPUs (Intel Xeon), summing to 27 s.", "Together these used 58 vCPU-minutes."]}}